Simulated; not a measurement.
{"material": "amorphous SiO₂/largely crystalline HfO₂ with an oxide layer of 75% Sn and 25% Ge", "family": "dipole layers between amorphous silica and largely crystalline hafnia", "design": {"dopant": "Sn", "codopant": "Ge", "share": 25}, "added_cations_1e14_per_cm2": {"Ge": 1.81, "Sn": 5.44}, "method": "Learned potentials made this structure. NEP89 quenched the two films, and PET-MAD relaxed them, and then, with every mass set to 25 u, melted the middle of the stack at 5000 K, held it at 3200 K for 4.5 ps, cooled it to 1400 K in 9 ps and then to 100 K, and relaxed it. r²SCAN at 500 eV (PAW, Γ point, dipole correction) then relaxed it for up to 12 steps, towards 0.12 eV/Å. Atoms tagged 0 stayed where the potentials put them, and those tagged 2 moved as one body. The undoped stacks' and crystalline oxides' values were calculated beforehand in the DFT code, with the same PAW files. A threshold shift is the vacuum step of a blank, which is the same stack with a layer of HfO₂, less this stack's.", "check_against_measurements": "This method missed its check: for six elements, differences between mean shifts were 0.32 V off, where 0.25 was allowed and predicting no change gives 0.44. That supports a large change's direction, and not its size. The other quantities are unchecked. No measured shift was compared for Ge. No measured shift was compared for Sn.", "limits": "There is no silicon channel, gate metal or fixed charge, and the layer was put at the interface by hand. The potentials have no explicit long-range electrostatics. PET-MAD's energies favour large dipoles more than r²SCAN's do, so it probably exaggerates differences between layers. The slab's free faces can set its gap. The melt's height is fixed by an assumed volume for each oxide, which the added thickness mostly repeats.", "note": "This is one small glass. Its step scatters from glass to glass by 0.6 to 1.2 V, depending on the layer, so only the mean of many is a prediction. A state's shares are as the DFT code divides it among the atoms, and another division would give other shares.", "zero_of_the_shifts": "The blank only adds HfO₂ to HfO₂, which should shift nothing, yet its vacuum step lies 0.26 ± 0.05 V from that of the stack with no layer, for an unknown cause. So the zero of these shifts is unsure by about that much, and those from the blank were mostly more negative than the measured ones.", "threshold_shift_of_all_cells_V": {"mean": 0.03, "standard_error": 0.074, "cells": 123, "mean_from_the_stack_with_no_layer": 0.295}, "r2SCAN": {"vacuum_step_hafnia_less_silica_eV": -2.179, "slab_gap_eV": 2.862, "highest_filled_state_shares": {"Si": 0.03, "O": 0.96, "Hf": 0.0, "Sn": 0.01, "Ge": 0.0}, "lowest_empty_state_shares": {"Si": 0.03, "O": 0.57, "Hf": 0.05, "Sn": 0.34, "Ge": 0.01}, "threshold_shift_V": 0.931, "largest_force_left_eV_per_angstrom": 0.114, "dopants": {"Ge": {"effective_coordination_number": 3.91, "oxygen_bond_angstrom": 1.745, "share_of_its_oxygens_on_Si": 0.5, "share_of_its_oxygens_on_Hf": 0.38}, "Sn": {"effective_coordination_number": 4.45, "oxygen_bond_angstrom": 1.996, "share_of_its_oxygens_on_Si": 0.48, "share_of_its_oxygens_on_Hf": 0.38}}, "Si_O_Si_bridges": 40, "oxygens_on_one_Si": 16, "O_O_bonds": 0}, "structure_from_the_learned_potentials": {"cell_angstrom": [10.5, 10.5, 29.0], "elements": "Si O O O O O O Si O Si O O Si O Si Si O O O O O O O Si O Si Si Si O Si O O Si O Si O O O Si Si O O O O O O Si Si O O O O O O Si Si O O O O O Si Si O O O O Si O Si O Si Hf O O Hf O O Hf Hf Hf O O Hf O O Hf O O O O O O Hf Hf O O Hf O O O O O O O O Hf O O Hf O O Hf Hf O O Hf O O O O O O Hf O Hf O O O Hf O O O Hf Hf Hf Hf O O O O O Hf Hf O O Sn Sn Sn O O O O O O O Ge O Sn O O O O Sn O O Ge Sn", "tags": "111010101010111010011001010101100011111010010110000111001101001101000001211112221112221121212212111211121112221221221211222121111212212121212222111111111111111111111111", "positions_angstrom": [[9.162, 3.89, 11.549], [1.989, 1.929, 11.954], [1.91, 5.921, 13.383], [4.388, 4.452, 5.98], [5.145, 9.054, 13.04], [7.135, 4.186, 5.913], [2.612, 4.44, 11.277], [8.097, 5.47, 6.289], [9.574, 2.345, 11.592], [2.338, 1.19, 5.724], [6.289, 1.606, 9.677], [5.652, 2.505, 7.358], [6.096, 7.774, 9.436], [7.047, 6.521, 9.794], [8.116, 3.369, 14.435], [0.326, 8.301, 8.35], [8.539, 8.632, 11.618], [5.387, 7.601, 7.958], [7.51, 8.94, 6.891], [9.096, 0.176, 9.897], [2.923, 8.723, 11.734], [2.685, 3.723, 7.692], [7.8, 0.941, 7.482], [1.458, 5.506, 11.825], [9.202, 10.196, 5.336], [5.602, 1.325, 11.11], [0.176, 9.542, 5.667], [1.566, 8.534, 10.914], [9.549, 5.746, 5.588], [3.134, 2.877, 11.177], [0.667, 9.791, 11.441], [5.148, 8.707, 5.696], [6.307, 1.23, 8.129], [0.181, 9.492, 7.281], [4.599, 9.949, 14.32], [6.866, 1.028, 12.076], [9.51, 8.148, 9.258], [5.003, 7.881, 10.602], [7.409, 5.13, 9.072], [5.132, 10.328, 5.952], [8.456, 4.103, 13.015], [1.743, 5.409, 5.752], [5.978, 4.854, 8.194], [1.246, 6.939, 11.1], [0.517, 6.892, 7.559], [3.337, 2.278, 9.659], [4.466, 9.049, 11.568], [0.481, 6.482, 5.985], [0.49, 7.967, 5.2], [2.345, 2.781, 5.267], [3.814, 0.568, 5.407], [7.04, 9.094, 9.549], [1.605, 8.678, 9.284], [0.006, 4.814, 11.63], [2.765, 4.144, 6.122], [6.256, 7.944, 6.627], [8.141, 4.263, 10.284], [7.673, 6.958, 13.4], [8.501, 5.274, 7.864], [4.662, 2.547, 11.704], [6.557, 0.323, 5.289], [7.849, 10.387, 6.22], [8.637, 8.252, 13.168], [3.163, 0.052, 13.939], [1.267, 0.123, 5.095], [0.862, 2.298, 9.276], [5.297, 0.058, 7.578], [2.272, 2.344, 8.438], [1.971, 1.234, 7.308], [5.749, 4.013, 6.804], [7.004, 6.656, 6.009], [8.575, 9.182, 10.1], [9.952, 2.156, 23.47], [9.068, 8.747, 19.213], [4.497, 4.162, 20.175], [0.191, 5.462, 19.839], [1.317, 5.542, 18.182], [3.554, 3.904, 23.896], [2.112, 7.403, 22.375], [4.703, 5.652, 23.463], [1.126, 2.201, 19.59], [6.605, 3.948, 14.705], [1.059, 4.828, 15.53], [9.951, 5.655, 23.478], [5.952, 5.654, 21.878], [5.994, 0.402, 23.844], [8.408, 1.979, 19.224], [1.62, 9.105, 18.257], [8.803, 7.406, 23.905], [4.266, 8.891, 18.288], [8.806, 0.412, 23.905], [9.718, 9.277, 16.524], [8.804, 3.903, 23.9], [4.701, 9.15, 23.468], [0.282, 9.395, 19.817], [0.702, 9.148, 21.893], [4.395, 6.361, 18.064], [4.87, 6.068, 20.05], [3.229, 2.24, 18.871], [0.746, 3.906, 23.843], [6.431, 7.425, 20.162], [5.782, 2.461, 18.003], [7.238, 3.396, 20.158], [3.23, 9.152, 22.081], [3.294, 7.22, 20.227], [1.939, 0.348, 20.229], [10.139, 4.814, 16.972], [8.482, 2.156, 22.081], [0.746, 0.405, 23.843], [7.368, 7.405, 22.371], [3.738, 4.106, 16.776], [3.554, 7.403, 23.895], [9.953, 9.154, 23.48], [2.444, 7.235, 18.371], [8.481, 9.157, 22.094], [3.226, 5.653, 22.08], [6.043, 9.373, 19.599], [0.709, 2.154, 21.887], [1.619, 4.006, 20.34], [0.847, 7.367, 19.954], [0.7, 5.658, 21.891], [3.233, 2.152, 22.086], [5.995, 3.91, 23.843], [5.27, 2.41, 19.94], [3.555, 0.401, 23.899], [3.098, 0.099, 18.391], [9.962, 0.892, 19.872], [7.22, 0.495, 20.147], [10.035, 3.472, 18.852], [7.369, 0.406, 22.377], [1.145, 1.216, 17.748], [8.48, 5.656, 22.09], [5.994, 7.4, 23.839], [5.274, 7.729, 16.831], [7.366, 3.906, 22.371], [8.651, 7.871, 17.476], [4.701, 2.153, 23.476], [4.562, 8.969, 15.56], [5.955, 2.16, 21.893], [4.752, 6.231, 15.049], [0.745, 7.405, 23.853], [5.955, 9.149, 21.886], [2.116, 3.903, 22.37], [2.118, 0.402, 22.372], [5.72, 0.605, 14.567], [4.668, 0.018, 10.934], [6.65, 5.892, 14.64], [2.197, 1.722, 13.999], [10.179, 0.674, 16.482], [8.083, 9.557, 13.998], [7.074, 6.83, 16.342], [8.986, 3.888, 15.687], [0.476, 1.34, 14.807], [3.703, 1.001, 16.638], [9.212, 6.001, 18.488], [8.616, 1.48, 17.357], [7.225, 0.542, 13.704], [6.786, 8.833, 17.772], [3.074, 5.045, 15.178], [8.234, 1.761, 14.415], [2.381, 7.011, 16.062], [10.179, 7.925, 13.58], [9.779, 6.645, 16.146], [0.185, 1.066, 10.658], [4.644, 0.358, 19.786], [3.216, 3.36, 14.109], [4.177, 2.555, 17.279], [0.758, 6.88, 14.838]]}, "structure_after_r2SCAN": {"cell_angstrom": [10.5, 10.5, 29.0], "elements": "Si O O O O O O Si O Si O O Si O Si Si O O O O O O O Si O Si Si Si O Si O O Si O Si O O O Si Si O O O O O O Si Si O O O O O O Si Si O O O O O Si Si O O O O Si O Si O Si Hf O O Hf O O Hf Hf Hf O O Hf O O Hf O O O O O O Hf Hf O O Hf O O O O O O O O Hf O O Hf O O Hf Hf O O Hf O O O O O O Hf O Hf O O O Hf O O O Hf Hf Hf Hf O O O O O Hf Hf O O Sn Sn Sn O O O O O O O Ge O Sn O O O O Sn O O Ge Sn", "tags": "111010101010111010011001010101100011111010010110000111001101001101000001211112221112221121212212111211121112221221221211222121111212212121212222111111111111111111111111", "positions_angstrom": [[9.036, 3.825, 11.506], [1.788, 1.922, 11.948], [1.634, 5.915, 13.392], [4.388, 4.452, 5.98], [5.056, 9.064, 12.987], [7.135, 4.186, 5.913], [2.48, 4.428, 11.322], [8.097, 5.47, 6.289], [9.46, 2.292, 11.571], [2.338, 1.19, 5.724], [6.198, 1.598, 9.683], [5.652, 2.505, 7.358], [6.097, 7.776, 9.423], [7.057, 6.528, 9.78], [7.74, 3.359, 14.297], [0.326, 8.301, 8.35], [8.396, 8.655, 11.578], [5.387, 7.601, 7.958], [7.51, 8.94, 6.891], [9.082, 0.185, 9.872], [2.868, 8.578, 11.712], [2.685, 3.723, 7.692], [7.8, 0.941, 7.482], [1.289, 5.477, 11.807], [9.202, 10.196, 5.336], [5.421, 1.306, 11.067], [0.176, 9.542, 5.667], [1.49, 8.492, 10.908], [9.549, 5.746, 5.588], [2.976, 2.849, 11.227], [0.627, 9.768, 11.425], [5.148, 8.707, 5.696], [6.307, 1.23, 8.129], [0.181, 9.492, 7.281], [4.338, 9.936, 14.197], [6.654, 0.996, 12.075], [9.505, 8.161, 9.263], [5.008, 7.854, 10.596], [7.392, 5.133, 9.052], [5.132, 10.328, 5.952], [8.284, 4.052, 12.943], [1.743, 5.409, 5.752], [5.978, 4.854, 8.194], [1.093, 6.912, 11.091], [0.517, 6.892, 7.559], [3.28, 2.289, 9.7], [4.38, 9.012, 11.506], [0.481, 6.482, 5.985], [0.49, 7.967, 5.2], [2.345, 2.781, 5.267], [3.814, 0.568, 5.407], [7.011, 9.116, 9.496], [1.606, 8.646, 9.286], [-0.146, 4.774, 11.608], [2.765, 4.144, 6.122], [6.256, 7.944, 6.627], [8.046, 4.205, 10.243], [7.381, 6.949, 13.304], [8.501, 5.274, 7.864], [4.5, 2.496, 11.755], [6.557, 0.323, 5.289], [7.849, 10.387, 6.22], [8.369, 8.237, 13.11], [3.027, 0.116, 13.585], [1.267, 0.123, 5.095], [0.836, 2.286, 9.251], [5.297, 0.058, 7.578], [2.272, 2.344, 8.438], [1.971, 1.234, 7.308], [5.749, 4.013, 6.804], [7.004, 6.656, 6.009], [8.539, 9.2, 10.062], [9.149, 2.092, 23.365], [8.489, 8.587, 19.154], [3.794, 4.066, 20.035], [-0.404, 5.465, 19.734], [0.759, 5.553, 18.115], [2.751, 3.84, 23.791], [1.309, 7.339, 22.27], [3.9, 5.588, 23.358], [0.398, 2.138, 19.462], [6.205, 3.94, 14.37], [0.567, 4.813, 15.451], [9.147, 5.591, 23.373], [5.149, 5.59, 21.773], [5.191, 0.338, 23.739], [7.693, 1.912, 19.072], [0.992, 9.0, 18.164], [8.0, 7.342, 23.8], [3.577, 8.838, 18.044], [8.003, 0.348, 23.8], [9.061, 9.315, 16.496], [8.001, 3.839, 23.795], [3.898, 9.086, 23.363], [-0.35, 9.327, 19.71], [-0.101, 9.084, 21.788], [3.939, 6.308, 17.872], [4.451, 5.899, 19.799], [2.532, 2.166, 18.703], [-0.058, 3.842, 23.738], [5.907, 7.36, 20.11], [5.081, 2.295, 17.867], [6.487, 3.329, 20.015], [2.427, 9.088, 21.976], [2.98, 7.119, 20.073], [1.228, 0.299, 20.093], [9.616, 4.808, 16.9], [7.678, 2.092, 21.976], [-0.057, 0.341, 23.738], [6.564, 7.341, 22.266], [3.159, 4.127, 16.756], [2.751, 7.339, 23.79], [9.15, 9.09, 23.375], [1.981, 7.198, 18.311], [7.678, 9.093, 21.989], [2.423, 5.589, 21.974], [5.295, 9.267, 19.501], [-0.094, 2.09, 21.782], [0.898, 3.932, 20.231], [0.449, 7.321, 20.002], [-0.103, 5.594, 21.786], [2.43, 2.088, 21.981], [5.192, 3.846, 23.738], [4.536, 2.303, 19.814], [2.752, 0.337, 23.794], [2.379, 0.046, 18.2], [9.238, 0.828, 19.734], [6.449, 0.424, 19.993], [9.368, 3.425, 18.708], [6.565, 0.342, 22.272], [0.444, 1.136, 17.631], [7.676, 5.592, 21.985], [5.191, 7.336, 23.734], [4.707, 7.675, 16.619], [6.562, 3.842, 22.266], [8.06, 7.847, 17.366], [3.898, 2.089, 23.37], [3.988, 8.966, 15.39], [5.152, 2.096, 21.788], [4.338, 6.176, 14.895], [-0.059, 7.341, 23.748], [5.152, 9.085, 21.781], [1.313, 3.839, 22.265], [1.314, 0.338, 22.267], [5.487, 0.503, 14.649], [4.516, -0.021, 10.848], [6.244, 5.884, 14.449], [1.918, 1.602, 14.084], [9.516, 0.696, 16.271], [7.847, 9.537, 13.963], [6.568, 6.844, 16.156], [8.441, 3.925, 15.627], [0.137, 1.119, 14.699], [2.887, 1.071, 16.34], [8.627, 5.963, 18.383], [7.97, 1.466, 17.21], [6.935, 0.485, 13.689], [6.145, 8.726, 17.718], [2.634, 5.022, 15.085], [7.93, 1.744, 14.4], [1.982, 6.968, 16.033], [9.9, 7.897, 13.552], [9.328, 6.672, 16.102], [0.162, 1.071, 10.654], [3.878, 0.252, 19.629], [2.83, 3.305, 14.108], [3.495, 2.519, 17.141], [0.357, 6.819, 14.832]]}, "run_times": ["melt and quench of 2 cells with the learned potential PET-MAD, 64 runs (168 atoms): 3,478 to 8,667 s each on 4 vCPUs (AMD EPYC).", "r²SCAN relaxation, 128 runs (168 atoms): 98 to 833 s each on 16 vCPUs (AMD EPYC, Intel Xeon).", "HSE06 single point, 4 runs (168 atoms): 520 to 907 s each on 16 vCPUs (AMD EPYC, Intel Xeon)."]}